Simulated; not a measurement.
{"formula": "TiRhPt3", "space_group": "C2/m", "property": "plasma frequency and Fermi velocity", "method": {"name": "r²SCAN", "program": "The DFT code and BoltzTraP2 26.3.1", "known_error": "In our tests on 28 metals, its plasma frequencies missed the measured ones by 13% in the median and were mostly too high, most of all in the magnets Fe and FeSn, at 1.7 and 2.6 times the measured."}, "notes": ["BoltzTraP2 interpolated the bands from 2871 irreducible k-points. The sums over the Fermi surface are at 300 K, without spin–orbit coupling. The plasma frequency is Drude's, unscreened. All electrons are taken to have one mean free path λ, which isn't calculated. Correlations that make electrons heavier are left out."], "values": {"plasma_frequency_eV": 3.1, "rms_fermi_velocity_1e5_m_per_s": 2.48, "resistivity_times_mean_free_path_1e-16_ohm_m2": 14.9, "lowest_plasma_frequency_eV": 2.84, "highest_plasma_frequency_eV": 3.25, "resistivity_times_mean_free_path_along_best_axis_1e-16_ohm_m2": 13.5, "resistivity_times_mean_free_path_along_worst_axis_1e-16_ohm_m2": 17.9}, "structure": {"cell": {"a": 14.25, "b": 3.849, "c": 5.545, "beta": 101.93}, "sites": [["Ti", "4i", 0.1074, 0, 0.0607], ["Rh", "4i", 0.3058, 0, 0.6603], ["Pt", "4i", 0.1049, 0, 0.5528], ["Pt", "4i", 0.2993, 0, 0.1513], ["Pt", "4i", 0.4991, 0, 0.755]], "relaxed_in": "r²SCAN", "starting_structure": "a calculated one from the Alexandria database"}, "ground_state": {"method": "r²SCAN", "program": "dft", "energy_above_hull_meV_per_atom": 75, "magnetic_order": "none"}, "notes_on_the_results": {"notes": ["The plasma frequency is 3.25 eV at 12° from a, 3.20 along b and 2.84 at 12° from the normal to the ab plane, with a root mean square of 3.10. On their own k-mesh, these sums have 0.89 states per eV and atom at the Fermi level.", "The resistivity times λ is 13.5 × 10⁻¹⁶ Ω m² at 8° from a, 14.1 along b and 17.9 at 8° from the normal to the ab plane, with a harmonic mean of 14.9."]}, "run_times": {"this_property": ["r²SCAN single point with band energies, 9 runs (10 atoms, 336 k-points): from 17 s (bands at 164 k-points) to 40 s (bands at 957 k-points) on 16 vCPUs, summing to 3.9 min.", "BoltzTraP2, band interpolation and Boltzmann transport, 4 runs (10 atoms, 9 bands): from 4 s (164 irreducible k-points) to 63 s (2,871 irreducible k-points) on 4 vCPUs (AMD EPYC), summing to 80 s.", "Together these used 68 vCPU-minutes."]}}